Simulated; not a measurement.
{"material": "amorphous Ge₂₁In₂₀P₁₂Se₄₇", "family": "selector and phase-change alloys", "design": {"base": "Se", "second": "P", "second_percent": 12, "third": "In", "third_percent": 20, "fourth": "Ge", "fourth_percent": 21}, "nominal_atomic_percent": {"Ge": 21.0, "In": 20.0, "P": 12.0, "Se": 47.0}, "method": "A learned potential (a NEP) cooled 6 melts of about 100 atoms (starting temperature 1200 K) at 0.7 K/ps, under 0.3 GPa, and another, PET-MAD, annealed them. r²SCAN+rVV10 then relaxed each glass's atoms and volume at 0 K. The melts were cooled under a load, which was chosen to bring six trial glasses near their measured densities. So fast a quench leaves more disorder than a real glass has, and the composition may really crystallise or unmix. VASP then calculated the cells in r²SCAN+rVV10 at one k-point, without spin. A cell counts as relaxed if no force is over 0.15 eV/Å. A learned potential proposes how the ions follow a strain or a field, and directions in which it slides are pinned. That can leave one cell's modulus a fifth too high. The moduli are Voigt's averages, an upper bound. Neighbours are counted within 0.4 Å of the sum of their covalent radii but not across four-membered rings, and their means are over the atoms. The mean bond length averages each kind of bond's median. The formation energy is from the elements' crystals and molecules, whose runs had their own cutoff and k-meshes, with no correction. The electrons' responses are plain r²SCAN's. The spectrum is of independent electrons on a finer mesh, with the empty bands raised by HSE06's shift. Tauc's line is fitted where α is 100,000 to 400,000 per cm. The index is at 1550 nm, from that spectrum alone. The index leaves out the defects' absorption, below the Tauc gap or under 0.25 eV in r²SCAN. A nearly gapless cell's index can be a fifth from the others'.", "check_against_measurements": {"summary": "Against measurements on chalcogenide films and glasses, this method's mean error, and its root-mean-square error in a change, were: density 3% low and 4% (32 cases, and 1 with no value); Young's modulus 14% low and 20% (32 cases); index 7% high and 11% (18 cases); dielectric constant κ 4% high and 24% (8 cases, and 2 with no value); Tauc gap 22% low and 29% (27 cases). Over amorphous materials of all sorts, they were 1% high and 2% for 50 bond lengths, and 1% high and 13% for 53 coordination numbers. Between like materials the Tauc gap did no better than predicting no change. There were too few cases to judge dielectric constant κ. No formation energy or thermal conductivity was compared.", "properties": {"density": {"bar": "met", "least_change_taken_as_resolved": "10%"}, "Young's modulus": {"bar": "missed, with an error in a change of 20%, against a bar of 13% and 44% for predicting no change", "least_change_taken_as_resolved": "22%"}, "refractive index": {"bar": "missed, with an error in a change of 11%, against a bar of 3.5% and 22% for predicting no change", "least_change_taken_as_resolved": "13%"}, "mean bond length": {"bar": "missed, with an error in a change of 2.7% among films, against a bar of 2% and 22% for predicting no change", "least_change_taken_as_resolved": "4%"}, "mean coordination number": {"bar": "missed, with an error in a change of 13% (15% among films), against a bar of 10% and 69% for predicting no change", "least_change_taken_as_resolved": "17%"}}, "failed": {"Tauc gap, between like materials": "an error in a change of 29%, against a bar of 9% and 24% for predicting no change"}}, "remarks": ["Tauc's line is fitted to the cells' mean r²SCAN spectrum of independent electrons, raised by that much, where α is 100,000 to 400,000 cm⁻¹."], "density_g_per_cm3": {"mean": 4.974, "standard_error": 0.017, "cells": 6}, "youngs_modulus_gpa": {"mean": 34.314, "standard_error": 0.464, "cells": 6}, "refractive_index": {"mean": 3.319, "standard_error": 0.076, "cells": 4}, "static_dielectric_constant": {"mean": 19.638, "standard_error": 1.251, "cells": 3}, "tauc_gap_ev": {"mean": 1.014, "standard_error": 0.116, "cells": 4}, "mean_coordination": {"mean": 3.323, "standard_error": 0.047, "cells": 6}, "mean_bond_length_angstrom": {"mean": 2.564, "standard_error": 0.004, "cells": 6}, "formation_energy_ev_per_atom": {"mean": -0.3, "standard_error": 0.005, "cells": 6}, "reuss_lower_bound_on_youngs_modulus_gpa": 32.071, "neighbours": {"Ge": {"Ge": {"number": 0.635, "median_distance_angstrom": 2.551}, "In": {"number": 0.119, "median_distance_angstrom": 2.725}, "P": {"number": 0.635, "median_distance_angstrom": 2.444}, "Se": {"number": 2.19, "median_distance_angstrom": 2.446}}, "In": {"Ge": {"number": 0.125, "median_distance_angstrom": 2.725}, "P": {"number": 0.075, "median_distance_angstrom": 2.664}, "Se": {"number": 4.15, "median_distance_angstrom": 2.7}}, "P": {"Ge": {"number": 1.111, "median_distance_angstrom": 2.444}, "In": {"number": 0.125, "median_distance_angstrom": 2.664}, "P": {"number": 2.056, "median_distance_angstrom": 2.206}, "Se": {"number": 0.069, "median_distance_angstrom": 2.241}}, "Se": {"Ge": {"number": 0.979, "median_distance_angstrom": 2.446}, "In": {"number": 1.766, "median_distance_angstrom": 2.7}}}, "spectrum": {"note": "Near and below the gap it includes the defect states that so fast a quench leaves.", "photon_energy_ev": [0.5, 1.0, 1.5, 2.0, 2.5, 3.0, 3.5, 4.0], "epsilon_2": [0.004, 1.646, 3.288, 4.779, 6.65, 8.655, 9.908, 10.965]}, "notes_on_the_results": {"remarks": ["Cell 3 gave no ions' response. The learned potential, which proposes the ions' moves, kept sliding into other minima.", "HSE06's highest filled and lowest empty levels at Γ, which may be a defect's, lie 1.33, 1.02, 0.95, 0.92 eV apart in the cells. It puts the six levels on each side of the gap 0.37 eV further apart, on average, than r²SCAN does.", "The cells' own indices are 3.182, 3.187, 3.451, 3.446, and those cells' mean density is 4.980 g/cm³."]}, "run_times": ["melt and quench on a learned NEP in LAMMPS, and an anneal on PET-MAD-S 1.6, 6 runs (100 atoms): 1,183 to 1,286 s each on 4 vCPUs (AMD EPYC).", "r²SCAN+rVV10 relaxation in VASP, 6 runs (100 atoms): 559 to 1,571 s each on 16 vCPUs (AMD EPYC, Intel Xeon).", "r²SCAN response to a field in VASP, 4 runs (100 atoms): 980 to 2,295 s each on 16 vCPUs (AMD EPYC, Intel Xeon).", "r²SCAN+rVV10 force constants in VASP, 3 runs (100 atoms): 618 to 935 s each on 16 vCPUs (AMD EPYC, Intel Xeon).", "r²SCAN+rVV10 elastic constants in VASP, 6 runs (100 atoms): 713 to 1,368 s each on 16 vCPUs (AMD EPYC, Intel Xeon).", "HSE06 levels in VASP, 4 runs (100 atoms): 134 to 216 s each on 16 vCPUs (AMD EPYC).", "r²SCAN optical spectrum in VASP, 4 runs (100 atoms): 541 to 644 s each on 16 vCPUs (AMD EPYC).", "r²SCAN+rVV10 force constants in VASP, with no result: 341 s on 16 vCPUs (AMD EPYC)."]}